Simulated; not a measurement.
{"formula": "Cd4Te3S", "space_group": "Pmn2_1", "property": "point defect", "of": {"defect": "S vacancy"}, "method": {"name": "DD-RSH-CAM supercell at one k-point, with the atoms held where r²SCAN+rVV10 left them after a search in PBEsol, and corrected for its size", "program": "VASP 6.6.1, with our DFT code for the band gap and the permittivities, and pydefect 0.10.1 for the correction", "known_error": "Seven anion vacancies' levels were 0.2 eV from measured ones on average."}, "notes": ["Charges from +2 to −2 were calculated, in a supercell of 48 atoms whose images lie 10.7 Å apart. There, at one mean-value k-point, away from Γ, VASP relaxed 13 defect structures with PBEsol, and then, with r²SCAN+rVV10, the best at each charge that the defect held. A relaxation stops, often at its first step in the second functional, once it is predicted to gain under 4 meV more in the first or 8 meV in the second, and that gain is counted. One that runs out of steps may have up to 50 meV left. The size correction (after Kumagai and Oba) uses a static permittivity of 9.9 to 10.5 by axis.", "The remaining notes are on the crystal's structure and ground state.", "The gap in r²SCAN+rVV10 is typically 20 to 30% too narrow, by our tests.", "With spin–orbit coupling a gap in r²SCAN+rVV10 is usually too narrow, so it needn't be nearer the real one than the gap without."], "caution": "Some of these results are doubtful; see the notes after them.", "structure": {"cell": {"a": 8.967, "b": 7.758, "c": 7.35}, "sites": [["Cd", "2a", 0, 0.1373, 0], ["Cd", "2a", 0, 0.8262, 0.4629], ["Cd", "4b", 0.2339, 0.6756, 0.0019], ["Te", "2a", 0, 0.1593, 0.6167], ["Te", "4b", 0.248, 0.3298, 0.1184], ["S", "2a", 0, 0.8284, 0.1166]], "relaxed_in": "r²SCAN+rVV10", "starting_structure": "a calculated one from the Alexandria database"}, "values": {"host_band_gap_eV": 2.05, "stable_charges": [2, 0], "transition_levels": [{"charges": "+2/0", "above_valence_band_eV": 0.85, "below_conduction_band_eV": 1.2}]}, "ground_state": {"method": "r²SCAN+rVV10", "program": "our DFT code", "energy_above_hull_meV_per_atom": 14, "magnetic_order": "none"}, "notes_on_the_results": {"notes": ["VASP then ran DD-RSH-CAM on five of the defect's structures and on the perfect cell, with the atoms held. Those are the states that were stable in r²SCAN or might become so, and the hybrid hasn't tested any other charge. The valence-band top is the perfect cell's highest level, moved by r²SCAN's step from its k-point to the true top, and the gap of 2.1 eV is DD-RSH-CAM's by our DFT code. These values leave out spin–orbit coupling, which narrows the ground state's gap by 0.19 eV. DD-RSH-CAM's share of exact exchange falls from 100% at short range to 14% at long range, which is the inverse of the crystal's electronic permittivity, and is half way between at 0.4 Å.", "As the Fermi level rises through the gap, the defect's charge goes from +2 to 0. (+2/0) lies 0.85 eV above the valence-band top and 1.20 eV below the conduction-band bottom. It takes more than one electron at once (negative U), and there the charge +1 lies 0.56 eV higher. No negative state was found to be stable in the gap (though the crossing (0/−1) lies only 0.03 eV inside the conduction band).", "Counting from the valence-band top, the study from r²SCAN+rVV10's energies, in HSE06's gap of 1.6 eV, has (+2/0) at 0.51 eV. That puts (+2/0) 1.13 eV below HSE06's conduction-band bottom.", "At a charge of +2, its 4 nearest Cd (at first 2.55 Å away) move about 0.75 Å outwards. At a charge of 0, its 4 nearest Cd (at first 2.55 Å away) move about 0.45 Å inwards.", "Not every starting structure settled in the search for a distortion that traps an electron at a charge of +2, so a lower state at a charge of +1 may have been missed.", "The remaining notes are on the crystal's structure and ground state.", "The ground state's band edges weren't searched for again with spin–orbit coupling, so its gap with that may be too wide."]}, "run_times": {"this_property": ["Our DFT code, r²SCAN DFPT permittivity and Born charges with their ground state (16 atoms, 54 k-points, 250-point k-mesh for the density and further k-points of its own for the field's response): 5.6 min on 16 vCPUs (AMD EPYC).", "Our DFT code, RPA@r²SCAN dielectric matrix at one q-point with its ground state (16 atoms, 2 k-points, 2,133 empty bands, 100 eV screening cutoff): 87 s on 16 vCPUs (AMD EPYC).", "Our DFT code, DD-RSH-CAM single point (16 atoms, 36 k-points): 2.6 min on 32 vCPUs (AMD EPYC).", "Our DFT code, r²SCAN single point, 2 runs (16 atoms): 22 s (3×3×3 k-mesh) and 55 s (96 k-points) on 4 vCPUs (AMD EPYC).", "Our DFT code, r²SCAN single point with band energies (16 atoms, 3×3×3 k-mesh, bands at 57 k-points): 32 s on 16 vCPUs (AMD EPYC).", "Our DFT code, r²SCAN single point with band energies (16 atoms, 3×3×3 k-mesh, bands at 4 k-points): 27 s on 4 vCPUs (AMD EPYC).", "Our DFT code, HSE06 single point (16 atoms, 36 k-points): 2.6 min on 32 vCPUs (AMD EPYC).", "Our DFT code, r²SCAN single point with band energies (16 atoms, 54 k-points, bands at 4 k-points): 31 s on 4 vCPUs (AMD EPYC).", "Our DFT code, r²SCAN DFPT Γ-point phonons, permittivity and Born charges with their ground state (16 atoms, 54 k-points, 250-point k-mesh for the density and further k-points of its own for the field's response): 7.2 min on 16 vCPUs (AMD EPYC).", "pydefect, finite-size charge corrections, 21 runs: 2 to 4 s each on 4 vCPUs (Intel Xeon), summing to 44 s.", "Its runs, timed or not, include those on the perfect crystal, and the semilocal search for the defect's structures."]}}